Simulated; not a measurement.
{"formula": "BiOI", "space_group": "P4/nmm", "property": "relaxed structure and ground state", "method": {"name": "r²SCAN0", "program": "dft", "in_general": "The crystal is relaxed with density functional theory in a plane-wave PAW code, using r²SCAN0, a hybrid of r²SCAN with a quarter of exact exchange, with spin. DFT starts from a learned potential's guess (PET-MAD or PET-OMat) where that lies near the starting structure, and from the starting structure too where the guess goes far. A few collinear magnetic orders are tried wherever a moment survives, and the relaxation keeps the starting symmetry unless such an order lowers it. All this is at 0 K, for perfectly ordered crystals, without zero-point energy, spin–orbit coupling, a Hubbard U or long-range dispersion forces. Here r²SCAN relaxes each crystal first and searches its magnetic orders. r²SCAN0 then relaxes it again on a coarser k-mesh, and its energy is corrected to the usual mesh by the change that r²SCAN shows between the two. In HSE06, where we tested it, that leaves an error of about 2 meV per atom in an insulator, and up to 20 in a metal. Where both functionals give a crystal no moments and a gap of over 0.15 eV, and r²SCAN shows that the coarser mesh displaces its structure, that is corrected in the same way.", "caveats": ["Spin–orbit coupling, which is left out, may narrow this gap. In our tests on 266 insulators with bismuth, pooled over methods from PBE and r²SCAN to hybrids and G₀W₀, it took 0.45 eV off the gap in the median, and up to 1.7."]}, "structure": {"origin_choice": 2, "cell": {"a": 3.976, "c": 9.589}, "sites": [["Bi", "2c", 0.25, 0.25, 0.1256], ["O", "2a", 0.75, 0.25, 0], ["I", "2c", 0.25, 0.25, 0.6808]], "relaxed_in": "r²SCAN0", "starting_structure": "a measured one from the Crystallography Open Database", "before_relaxation": {"space_group": "P4/nmm", "origin_choice": 2, "cell": {"a": 3.994, "c": 9.155}, "sites": [["Bi", "2c", 0.25, 0.25, 0.1336], ["O", "2a", 0.75, 0.25, 0], ["I", "2c", 0.25, 0.25, 0.6659]]}}, "values": {"volume_Å3_per_atom": 25.26, "density_g_per_cm3": 7.71, "formation_energy_eV_per_atom": -0.988, "band_gap_eV": 3.23, "least_direct_gap_eV": 3.58, "magnetic_order": "none"}, "measured": ["Measured at 295 K: a = 3.994 Å and c = 9.155 Å (Kandanapitiye et al., Inorganic Chemistry, 2014; COD 4341500). The relaxed volume is 3.8% larger. In the measured cell, the relaxed fractional coordinates put every atom within 0.14 Å of its measured place."], "notes_on_the_results": {"notes": ["Relaxed BiOI: space group P4/nmm, 6 atoms in the primitive cell, 25.26 Å³ per atom, 7.71 g/cm³", "Neighbours: Bi has 4 O at 2.32 Å and 4 I at 3.37 Å [BiO₄I₄ square antiprism]. O has 4 Bi at 2.32 Å. I has 4 Bi at 3.37 Å. The shortest Bi–Bi distance is 3.70 Å.", "The strongest bonds, judged by their lengths, form layers, and the shortest contact between those is I–I at 4.46 Å.", "Formation energy: −0.988 eV per atom, from rhombohedral Bi (space group R-3m), O₂ molecules and solid I₂ (space group Cmce).", "Magnetism: no moments.", "r²SCAN had relaxed the crystal to 25.70 Å³ per atom.", "Band gap (r²SCAN0): 3.23 eV, indirect, from X to Z. The least direct gap is 3.58 eV, at Z. Spin–orbit coupling, which is left out, may narrow this gap. In our tests on 266 insulators with bismuth, pooled over methods from PBE and r²SCAN to hybrids and G₀W₀, it took 0.45 eV off the gap in the median, and up to 1.7. On this structure r²SCAN's gap is 1.93 eV, and its least direct gap is 2.25 eV."]}, "run_times": {"this_calculation": ["r²SCAN single point, 3 runs (6 atoms): from 6 s (36 k-points) to 10 s (256 k-points) on 4 vCPUs (AMD EPYC), summing to 23 s.", "r²SCAN relaxation, 2 runs (6 atoms): 7 s (64 k-points, 5 steps) and 11 s (256 k-points, 3 steps) on 4 vCPUs (AMD EPYC).", "r²SCAN0 relaxation (6 atoms, 36 k-points, 6 steps): 20 s on 16 vCPUs (AMD EPYC).", "r²SCAN single point with band energies, 2 runs (6 atoms, 64 k-points): 6 s (bands at 15 k-points) and 7 s (bands at 63 k-points) on 4 vCPUs (AMD EPYC).", "r²SCAN0 single point (6 atoms, 64 k-points): 9 s on 16 vCPUs (AMD EPYC).", "Together these used 11 vCPU-minutes."]}}